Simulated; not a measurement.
{"formula": "Np3O8", "space_group": "Cmmm", "property": "relaxed structure and formation energy", "method": {"name": "r²SCAN+U (U = 1 eV on Np)", "program": "dft", "known_error": "On 18 oxides and halides of Np and Pu in our tests, each left out of the fit of its elements' energies, it missed measured formation enthalpies by 0.04 eV per atom on average, but, partly against estimated enthalpies, it put some halides 0.05 to 0.27 too low."}, "notes": ["A learned potential took the relaxation's first steps, and DFT finished it. No distortion of lower symmetry was looked for, except any that an order of spins or orbitals brings, so the crystal may be unstable against one.", "The values with spin–orbit coupling rest on a further run, with no atom moved and the spins started along c. All the others leave it out.", "The hull is built from a list of measured and predicted phases of these elements, in the same method. Most of those were relaxed by a learned potential and then loosely by DFT, which in a few left the potential's cell as it was.", "The energies of the metals with a U, and of O₂, F₂ and Cl₂, each have a shift that is fitted to measured formation enthalpies.", "A label such as Np1 counts that element's sites, in the structure's order.", "The formation energy is relative to Np's fitted energy and O₂'s fitted energy.", "The moments on neptunium are the spins alone, without the orbital moment, which opposes the spin and is usually as large or larger. The real moments on neptunium, and their order, may be quite different, or they may vanish.", "Neptunium has no stable isotope, so this crystal is radioactive.", "Its gap is called direct or indirect in the zone of the magnetic cell, which is twice as large as the crystal's primitive cell and folds its bands.", "The formation energy isn't corrected for spin–orbit coupling.", "In our tests on NpO₂ and PuO₂, the gap in r²SCAN+U was 0.9 to 1.4 eV too narrow (against the measured gaps in McCleskey et al., J. Appl. Phys. 113, 013515, 2013).", "With spin–orbit coupling a gap in r²SCAN+U is usually too narrow, so it needn't be nearer the real one than the gap without.", "r²SCAN+U can choose the wrong magnetic order, or give one to a crystal that really has none."], "caution": "Some of these results are doubtful; see the notes after them.", "values": {"formation_energy_eV_per_atom": -3.049, "energy_above_hull_meV_per_atom": 42, "band_gap_eV": 1.44, "gap_is_direct": false, "least_direct_gap_eV": 1.48, "density_g_per_cm3": 8.4, "volume_Å3_per_atom": 15.08, "magnetic_order": "antiferromagnetic", "kind_of_order_is_decided_in_this_method": true, "net_moment_μB_per_formula_unit": 0.0, "band_gap_with_spin_orbit_eV": 1.09, "dimensions_of_bonding": 3, "is_polar": false, "nearest_neighbours_Å": {"Np–O": 2.06}, "neighbours": {"Np1": "6 O (2 at 2.06 and 4 at 2.07 Å) [NpO₆ octahedron, angles 77 to 103°]", "Np2": "7 O (2 at 2.06, 1 at 2.07 and 4 at 2.34 Å) [NpO₇ pentagonal bipyramid]", "O1": "2 Np at 2.07 Å (180° apart)", "O2": "2 Np at 2.06 Å (180° apart)", "O3": "2 Np at 2.06 Å (179° apart)", "O4": "3 Np (1 at 2.07 and 2 at 2.34 Å)"}, "shortest_distances_of_other_pairs_Å": {"Np–Np": 3.57}, "lowest_mixture_of_other_formulas": [{"formula": "Np2O5", "space_group": "C2/c", "share_of_atoms": 0.636, "formation_energy_eV_per_atom": -3.232, "structure_is_from": "the Materials Project"}, {"formula": "NpO3", "space_group": "I4/mcm", "share_of_atoms": 0.364, "formation_energy_eV_per_atom": -2.846, "structure_is_by_analogy": true}], "energy_above_that_mixture_meV_per_atom": 42}, "structure": {"cell": {"a": 7.161, "b": 11.274, "c": 4.11}, "sites": [["Np", "2a", 0, 0, 0], ["Np", "4i", 0, 0.3165, 0], ["O", "2b", 0.5, 0, 0], ["O", "2d", 0, 0, 0.5], ["O", "4j", 0, 0.3145, 0.5], ["O", "8p", 0.1798, 0.1432, 0]], "relaxed_in": "r²SCAN+U (U = 1 eV on Np)", "before_relaxation": {"source": "a calculated one, made by putting other elements into a structure from the Materials Project or the Crystallography Open Database and relaxing it with the learned potential PET-OMat", "space_group": "Cmmm", "cell": {"a": 7.049, "b": 11.396, "c": 4.119}, "sites": [["Np", "2a", 0, 0, 0], ["Np", "4i", 0, 0.3178, 0], ["O", "2b", 0.5, 0, 0], ["O", "2d", 0, 0, 0.5], ["O", "4j", 0, 0.316, 0.5], ["O", "8p", 0.1831, 0.1444, 0]]}}, "notes_on_the_results": {"notes": ["Through its 6 O, Np1 shares edges with 2 Np, and corners with 6 Np (Np–O–Np 140 to 180°). Through its 7 O, Np2 shares edges with 3 Np, and corners with 5 Np.", "Another structure of this formula, one built by analogy in space group Cmcm, lies 8 meV per atom below the crystal. That structure has a formation energy of −3.058 eV per atom and 15.5 Å³ per atom, and is listed with 22 atoms in its primitive cell. On its own mesh of k-points, that structure's gap is 1.5 eV in r²SCAN+U (a full calculation may find another magnetic order, and a gap that differs by about 1 eV).", "The relaxed crystal is itself among the listed phases, one built by analogy.", "An order of the f orbitals shifts atoms by up to 0.03 Å, which is averaged out in the structure that is given.", "Occupations of the f shells' natural orbitals, out of 1 for each spin, with U = 1 eV on Np: Np1, majority 1.00, 0.39, 0.37, 0.35, 0.16, 0.14, 0.11 and minority 0.28, 0.24, 0.23, 0.13, 0.12, 0.11, 0.01; Np2, majority 0.99, 0.98, 0.35, 0.21, 0.17, 0.11, 0.08 and minority 0.19, 0.15, 0.12, 0.11, 0.07, 0.04, 0.02. These 5f orbitals are found without spin–orbit coupling, which would mix them, so the real states are combinations of them.", "The electrons with a U may settle in several states, and this is the lowest that a search found in this cell. The orbitals with a U have less symmetry than the starting structure, and the atoms were free to follow."]}, "run_times": {"relaxation_and_ground_state": ["r²SCAN+U single point, 28 runs: from 25 s (11 atoms, 60 k-points, spin-polarised) to 2.5 min (22 atoms, 40 k-points, spin-polarised, light settings) on 4 vCPUs, summing to 32 min.", "r²SCAN+U single point (11 atoms, 60 k-points, spin-polarised): 40 s on 16 vCPUs (AMD EPYC).", "r²SCAN+U search for the lowest filling of the orbitals, 3 runs (spin-polarised, light settings): from 16 s (22 atoms, 8 k-points) to 4.2 min (11 atoms, 36 k-points) on 4 vCPUs, summing to 6.1 min.", "r²SCAN+U relaxation, 6 runs (spin-polarised): from 1.9 min (11 atoms, 256 k-points, 2 steps) to 8.4 min (22 atoms, 128 k-points, 4 steps) on 4 vCPUs, summing to 29 min.", "r²SCAN+U relaxation (22 atoms, 128 k-points, spin-polarised, 6 steps): 66 s on one H100 GPU.", "r²SCAN+U single point with band energies, 3 runs (22 atoms, spin-polarised): from 66 s (3×3×3 k-mesh, bands at 10 k-points) to 7.2 min (128 k-points, bands at 60 k-points) on 4 vCPUs, summing to 11 min.", "r²SCAN+U+SOC single point with band energies, 2 runs (22 atoms, 3×3×3 k-mesh): 2.0 min (bands at 10 k-points) and 32 min (with a search for the band edges over many further k-points) on 16 vCPUs.", "Together these used 14 vCPU-hours and 66 s of an H100."]}}